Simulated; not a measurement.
{"formula": "NiAgZn2", "space_group": "R-3m", "property": "relaxed structure and formation energy", "method": {"name": "r²SCAN", "program": "dft", "known_error": "On alloys and other crystals with few anions or none in our tests, it missed measured formation enthalpies by 0.05 eV per atom and volumes by 1.5% on average. Its competing phases and elements may have used any of our builds. Put on one zero, their energies agreed within 0.13 meV per atom in nine of ten, but about one magnetic run in fifty ended in another state."}, "notes": ["A learned potential took the relaxation's first steps, and DFT finished it. No distortion of lower symmetry was looked for, except any that an order of spins or orbitals brings, so the crystal may be unstable against one.", "The hull is built from a list of measured and predicted phases of these elements, in the same method. Most of those were relaxed by a learned potential and then loosely by DFT, which in a few left the potential's cell as it was.", "In our tests the cohesive energies of 22 transition metals missed by 0.4 eV per atom on average, and a compound carries its elements' errors in proportion.", "The states at the Fermi level are averaged over about 0.1 eV.", "The formation energy is relative to ferromagnetic fcc Ni, fcc Ag and hcp Zn.", "Our list of phases has no other structure of this formula, so none was compared."], "structure": {"cell": {"a": 2.757, "c": 25.205}, "sites": [["Ni", "3a", 0, 0, 0], ["Ag", "3b", 0, 0, 0.5], ["Zn", "6c", 0, 0, 0.2584]], "relaxed_in": "r²SCAN", "before_relaxation": {"source": "a calculated one from the Alexandria database", "space_group": "R-3m", "cell": {"a": 2.804, "c": 25.523}, "sites": [["Ni", "3a", 0, 0, 0], ["Ag", "3b", 0, 0, 0.5], ["Zn", "6c", 0, 0, 0.2582]]}}, "values": {"formation_energy_eV_per_atom": -0.043, "energy_above_hull_meV_per_atom": 122, "cohesive_energy_eV_per_atom": 2.66, "band_gap_eV": 0.0, "states_at_fermi_level_per_eV_per_atom": 0.41, "unenhanced_sommerfeld_coefficient_mJ_per_K2_per_mol_of_atoms": 0.96, "density_g_per_cm3": 8.93, "volume_Å3_per_atom": 13.83, "magnetic_order": "none", "dimensions_of_bonding": 3, "is_polar": false, "nearest_neighbours_Å": {"Ni–Zn": 2.47, "Ag–Ag": 2.76}, "neighbours": {"Ni": "6 Zn at 2.47 Å and 6 Ni at 2.76 Å [cuboctahedron]", "Ag": "6 Ag at 2.76 Å and 6 Zn at 2.81 Å [cuboctahedron]", "Zn": "3 Ni at 2.47 Å, 6 Zn at 2.76 Å and 3 Ag at 2.81 Å [cuboctahedron]"}, "lowest_mixture_of_other_formulas": [{"formula": "Ni16Zn53", "space_group": "Cmce", "share_of_atoms": 0.466, "formation_energy_eV_per_atom": -0.201, "structure_is_from": "the Materials Project"}, {"formula": "NiZn", "space_group": "P4/mmm", "share_of_atoms": 0.284, "formation_energy_eV_per_atom": -0.254, "structure_is_from": "the Materials Project"}, {"formula": "Ag", "share_of_atoms": 0.25}], "energy_above_that_mixture_meV_per_atom": 122}, "notes_on_the_results": {"notes": ["No lower state came from starting with parallel or opposed spins."]}, "run_times": {"relaxation_and_ground_state": ["The learned potential PET-OMat, first guess at the structure, which DFT may not use (4 atoms): 10 s on 4 vCPUs (AMD EPYC).", "r²SCAN single point, 8 runs: from 3 s (4 atoms, 675 k-points, light settings) to 31 s (8 atoms, 361 k-points, spin-polarised, light settings) on 4 vCPUs, summing to 79 s.", "r²SCAN single point, 2 runs (8 atoms, 392 k-points, spin-polarised, light settings): 12 to 14 s each on 16 vCPUs (Intel Xeon).", "r²SCAN relaxation (4 atoms, 784 k-points, 6 steps): 14 s on 4 vCPUs (Intel Xeon).", "r²SCAN relaxation (4 atoms, 4,563 k-points, 6 steps): 12 s on 16 vCPUs (AMD EPYC).", "r²SCAN single point with band energies (4 atoms, 784 k-points, bands at 438 k-points): 13 s on 4 vCPUs (AMD EPYC).", "Together these used 18 vCPU-minutes."]}}